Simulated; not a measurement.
{"formula": "VNiPd", "space_group": "Pmmm", "property": "Bader charges", "method": {"name": "r²SCAN, with Bader's analysis of the density", "program": "our DFT code", "known_error": "In our tests on over 100 crystals, our DFT code's and VASP's mean charges of an element differed by 0.01 e in the median, and by about 0.3 e at most, in perchlorates, where our DFT code's match a calculation with all the electrons."}, "notes": ["Sites are numbered by element in the order of the structure's list, and are given only where an element's atoms differ by 0.05 e or more.", "A Bader charge is not an oxidation state: in a salt it's usually smaller, and in an alloy it also counts how the atoms share the space.", "Our own script averages the atoms' charges, and gives any maximum of the density on a bond between two like atoms of a non-metal or metalloid to those atoms.", "Electrons between the atoms, as in an electride, count as an atom's unless the density has a maximum there.", "The remaining notes are on the crystal's structure and ground state.", "r²SCAN can give a metal moments that are too large, or that the real one lacks, and can choose the wrong order."], "caution": "The crystal's structure or ground state is in some doubt; see the notes after the results.", "structure": {"cell": {"a": 2.677, "b": 3.579, "c": 8.016}, "sites": [["V", "1a", 0, 0, 0], ["V", "1h", 0.5, 0.5, 0.5], ["Ni", "2q", 0, 0, 0.3472], ["Pd", "2t", 0.5, 0.5, 0.1747]], "relaxed_in": "r²SCAN", "starting_structure": "a calculated one from the Open Quantum Materials Database"}, "values": {"mean_charges_e": {"V": 1.09, "Ni": -0.37, "Pd": -0.73}, "charges_of_unlike_sites_e": {"V1": 1.12, "V2": 1.06}, "mean_basin_volumes_Å3": {"V": 9.9, "Ni": 12.3, "Pd": 16.2}}, "ground_state": {"method": "r²SCAN", "program": "our DFT code", "energy_above_hull_meV_per_atom": 49, "magnetic_order": "antiferromagnetic"}, "notes_on_the_results": {"notes": ["The remaining notes are on the crystal's structure and ground state.", "In its magnetic order, a distortion shifts atoms by up to 0.01 Å, which is averaged out in the structure that is given."]}, "run_times": {"this_property": ["Our DFT code, r²SCAN single point with Bader charges (24 atoms, 384 k-points, spin-polarised): 24 min on 16 vCPUs (Intel Xeon)."]}}